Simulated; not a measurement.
{"material": "amorphous B₁O₀.₃₃N₀.₇₈ on Si", "family": "amorphous insulators on silicon, germanium and other cubic channels", "design": {"channel": "Si", "host": "B", "guest": null, "share": 0.2, "nitrogen": 0.7}, "what": "one periodic stack of amorphous B₁O₀.₃₃N₀.₇₈ and Si(001), with two interfaces", "formula": "B81N71O31Si88", "method": "A stack is periodic, with two abrupt interfaces on Si(001), and has no native oxide, interlayer, hydrogen or fixed charge. The insulator has just enough extra anions to take the electrons of the faces' cut bonds. The insulator was melted and quenched between the faces by the learned potential PET-MAD, with every mass set to 25 u, under restraints that keep the channel whole, its back bonds free of anions, the anions apart and the film unpolarised. Then r²SCAN relaxed it for up to about eight steps at one k-point, with the channel's inner planes held, and lined up the two sides by the potentials at their atoms. The insulator's edges are medians over 6 cells of the glass alone, which PET-MAD quenched and r²SCAN relaxed. They are from PBE0 with 1/ε∞ of exact exchange, in one snapshot of PET-MAD's zero-point and 300 K vibrations. The channel's edges are HSE06's at r²SCAN's lattice, with the valence edge raised as spin–orbit coupling raises r²SCAN's. The code is our DFT code, but for the channel's lattice and spin–orbit shift and the glass's ε∞, which are VASP's.", "check_against_measurements": {"summary": "This method failed its check, against internal photoemission from one group on 12 channels and photoemission from seven groups on silicon. Between channels, a change in the insulator's conduction edge over the channel's valence edge was 0.68 eV off (root mean square), where 0.5 was allowed and predicting no change gives 0.70. A change of insulator was 0.69 eV off for electrons, against 0.64, and 0.87 for holes, against 0.92. Without silica, both were about twice as far off as predicting no change. Against internal photoemission, the conduction edges of insulators other than silica lay 0.5 eV too low on silicon, on average, and 0.5 eV too high on germanium. Barriers for holes were 0.7 eV too high on average, and Al₂O₃'s and HfO₂'s on silicon 0.9 to 2.3 eV too high. Nine of the alloy channels weren't compared, SiGe among them. The channel's gap, which the barrier for electrons subtracts, is unchecked, as are the density, the permittivity and the bonds.", "properties": {}}, "caveats": ["The potential feels no long-range field, and it sets where the ions near the interface end up, and so the interface's dipole. Melting eight pairs again in r²SCAN moved their mean barriers by up to 0.7 eV, and the standard errors leave that out.", "A stack has a gap if r²SCAN gives it over 0.3 eV at its one k-point. The others are averaged in, and the mean is unsound if they are the majority.", "By our own rule, a cell is partly crystallised if its cations' strongest Bragg peak is over half a perfect crystal's. Glassy ones have 0.15 to 0.4 of it, and some lie between.", "The hybrid's gaps of these glasses can miss those of real films by about 2 eV either way. Silica's is 9.9 eV against a measured 8.9 (Afanas'ev and Stesmans, 2000)."], "this_stack": {"electron_barrier_ev": null, "hole_barrier_ev": null, "r2scan_gap_at_one_k_point_ev": 0.153}, "mean_of_all_stacks": {"electron_barrier_ev": null, "hole_barrier_ev": null, "percent_with_a_gap": 0.0}, "partly_crystallised": false, "strongest_bragg_peak_of_the_cations": 0.106, "mean_atom_of_the_channel_faces": {"bonds_to_insulator_anions": 1.875, "bonds_to_insulator_cations": 0.125, "bonds_along_the_face": 0.125, "share_with_under_four_bonds": 0.0}, "largest_force_left_ev_angstrom": 0.816, "quench_ps": 13.8, "structure_from_learned_potential": {"lattice_angstrom": [[10.88, 0.0, 0.0], [0.0, 10.88, 0.0], [0.0, 0.0, 34.537]], "sites_fractional": [["Si", 0.0116, 0.0142, 0.394], ["Si", 0.23, 0.2072, 0.3988], ["Si", 0.0454, 0.5307, 0.3969], ["Si", 0.2283, 0.7599, 0.3911], ["Si", 0.5507, 0.0331, 0.3953], ["Si", 0.6883, 0.2139, 0.3872], ["Si", 0.5318, 0.5226, 0.3853], ["Si", 0.7349, 0.7148, 0.4046], ["Si", 0.1337, 0.3694, 0.3588], ["Si", 0.382, 0.1174, 0.3578], ["Si", 0.1104, 0.8786, 0.3503], ["Si", 0.3764, 0.6388, 0.355], ["Si", 0.6236, 0.3723, 0.3455], ["Si", 0.8743, 0.1363, 0.3574], ["Si", 0.6411, 0.8687, 0.3597], ["Si", 0.8777, 0.6214, 0.3595], ["Si", 0.0009, 0.2565, 0.3168], ["Si", 0.2511, 0.0003, 0.3158], ["Si", 0.9916, 0.7437, 0.3149], ["Si", 0.2544, 0.5004, 0.3171], ["Si", 0.4904, 0.2447, 0.3133], ["Si", 0.7548, 0.0005, 0.3175], ["Si", 0.5062, 0.7587, 0.3164], ["Si", 0.7598, 0.5021, 0.3146], ["Si", 0.125, 0.125, 0.2756], ["Si", 0.375, 0.375, 0.2756], ["Si", 0.125, 0.625, 0.2756], ["Si", 0.375, 0.875, 0.2756], ["Si", 0.625, 0.125, 0.2756], ["Si", 0.875, 0.375, 0.2756], ["Si", 0.625, 0.625, 0.2756], ["Si", 0.875, 0.875, 0.2756], ["Si", 0.0, 0.0, 0.2363], ["Si", 0.25, 0.25, 0.2363], ["Si", 0.0, 0.5, 0.2363], ["Si", 0.25, 0.75, 0.2363], ["Si", 0.5, 0.0, 0.2363], ["Si", 0.75, 0.25, 0.2363], ["Si", 0.5, 0.5, 0.2363], ["Si", 0.75, 0.75, 0.2363], ["Si", 0.125, 0.375, 0.1969], ["Si", 0.375, 0.125, 0.1969], ["Si", 0.125, 0.875, 0.1969], ["Si", 0.375, 0.625, 0.1969], ["Si", 0.625, 0.375, 0.1969], ["Si", 0.875, 0.125, 0.1969], ["Si", 0.625, 0.875, 0.1969], ["Si", 0.875, 0.625, 0.1969], ["Si", 0.0, 0.25, 0.1575], ["Si", 0.25, 0.0, 0.1575], ["Si", 0.0, 0.75, 0.1575], ["Si", 0.25, 0.5, 0.1575], ["Si", 0.5, 0.25, 0.1575], ["Si", 0.75, 0.0, 0.1575], ["Si", 0.5, 0.75, 0.1575], ["Si", 0.75, 0.5, 0.1575], ["Si", 0.125, 0.125, 0.1181], ["Si", 0.375, 0.375, 0.1181], ["Si", 0.125, 0.625, 0.1181], ["Si", 0.375, 0.875, 0.1181], ["Si", 0.625, 0.125, 0.1181], ["Si", 0.875, 0.375, 0.1181], ["Si", 0.625, 0.625, 0.1181], ["Si", 0.875, 0.875, 0.1181], ["Si", 0.0061, 0.9989, 0.0804], ["Si", 0.2579, 0.2385, 0.0795], ["Si", 0.0011, 0.5045, 0.0797], ["Si", 0.2602, 0.7393, 0.0782], ["Si", 0.5003, 0.0035, 0.0782], ["Si", 0.7549, 0.2461, 0.078], ["Si", 0.5022, 0.4996, 0.0789], ["Si", 0.7467, 0.7511, 0.081], ["Si", 0.1402, 0.3773, 0.0462], ["Si", 0.3791, 0.1216, 0.0346], ["Si", 0.1275, 0.8671, 0.0441], ["Si", 0.4015, 0.6312, 0.0354], ["Si", 0.625, 0.3732, 0.0407], ["Si", 0.8985, 0.1313, 0.0401], ["Si", 0.6337, 0.8807, 0.0418], ["Si", 0.8739, 0.6362, 0.042], ["Si", 0.9996, 0.2919, 0.0036], ["Si", 0.268, 0.9586, 0.003], ["Si", 0.9798, 0.7768, 0.0032], ["Si", 0.2913, 0.4704, 0.0077], ["Si", 0.4951, 0.2681, 0.9966], ["Si", 0.7875, 0.9852, 0.0068], ["Si", 0.5086, 0.7886, 0.9943], ["Si", 0.7658, 0.4936, 0.0062], ["N", 0.6616, 0.7276, 0.7466], ["N", 0.6773, 0.707, 0.6749], ["B", 0.6058, 0.3658, 0.633], ["O", 0.2534, 0.3693, 0.9216], ["B", 0.7505, 0.4089, 0.7654], ["N", 0.5954, 0.8069, 0.9537], ["B", 0.3654, 0.0329, 0.6873], ["O", 0.0748, 0.5817, 0.6785], ["B", 0.8517, 0.991, 0.7043], ["B", 0.2952, 0.1652, 0.5819], ["B", 0.3437, 0.3427, 0.4626], ["N", 0.8695, 0.4136, 0.7847], ["B", 0.8295, 0.3967, 0.9559], ["N", 0.6862, 0.319, 0.5008], ["B", 0.9893, 0.7155, 0.9197], ["O", 0.1955, 0.1156, 0.915], ["N", 0.6587, 0.286, 0.4317], ["N", 0.3757, 0.0677, 0.7285], ["B", 0.7559, 0.4518, 0.6542], ["N", 0.812, 0.7646, 0.4418], ["B", 0.5506, 0.6978, 0.5736], ["B", 0.3858, 0.7318, 0.8833], ["O", 0.641, 0.5354, 0.5003], ["B", 0.0782, 0.9354, 0.7736], ["O", 0.7287, 0.3277, 0.6518], ["B", 0.9859, 0.1021, 0.811], ["N", 0.4339, 0.8337, 0.4763], ["B", 0.66, 0.9874, 0.8077], ["O", 0.5069, 0.3063, 0.6561], ["B", 0.4373, 0.1173, 0.5306], ["B", 0.4003, 0.3942, 0.7327], ["B", 0.6091, 0.6878, 0.7093], ["O", 0.4651, 0.3771, 0.9125], ["N", 0.6451, 0.5086, 0.6413], ["B", 0.6317, 0.1058, 0.9488], ["B", 0.2227, 0.0283, 0.5207], ["O", 0.8914, 0.6289, 0.917], ["N", 0.143, 0.0827, 0.4157], ["N", 0.0313, 0.3078, 0.6402], ["B", 0.5892, 0.5417, 0.8064], ["B", 0.6333, 0.6387, 0.6395], ["O", 0.0029, 0.0388, 0.9393], ["O", 0.3442, 0.4872, 0.7196], ["B", 0.563, 0.3025, 0.9198], ["B", 0.9902, 0.2799, 0.9224], ["B", 0.1561, 0.1776, 0.883], ["B", 0.2041, 0.9913, 0.4403], ["N", 0.0875, 0.0218, 0.8071], ["O", 0.836, 0.4749, 0.4806], ["B", 0.8694, 0.0673, 0.4495], ["N", 0.1902, 0.1624, 0.6104], ["N", 0.3107, 0.106, 0.5443], ["B", 0.5472, 0.5675, 0.522], ["N", 0.0395, 0.4752, 0.4442], ["N", 0.5048, 0.0089, 0.515], ["B", 0.1587, 0.6718, 0.6806], ["B", 0.4574, 0.7543, 0.5078], ["N", 0.5759, 0.9733, 0.5823], ["B", 0.0344, 0.9127, 0.5139], ["B", 0.7258, 0.6309, 0.7658], ["B", 0.2953, 0.8557, 0.9467], ["B", 0.9499, 0.6079, 0.6712], ["B", 0.4165, 0.1814, 0.7376], ["N", 0.9764, 0.9578, 0.6949], ["B", 0.7795, 0.2822, 0.8935], ["N", 0.9597, 0.8471, 0.4927], ["O", 0.3449, 0.9089, 0.6816], ["B", 0.6252, 0.0261, 0.6112], ["B", 0.3555, 0.1228, 0.8597], ["N", 0.667, 0.9376, 0.7748], ["N", 0.6254, 0.6104, 0.4099], ["N", 0.8516, 0.643, 0.7816], ["B", 0.6146, 0.6281, 0.8715], ["B", 0.7752, 0.5929, 0.9252], ["N", 0.4008, 0.2313, 0.5987], ["B", 0.9625, 0.3946, 0.6515], ["N", 0.4622, 0.0906, 0.8702], ["N", 0.0025, 0.2373, 0.8143], ["O", 0.6805, 0.6341, 0.9038], ["N", 0.4437, 0.293, 0.7484], ["B", 0.3811, 0.6053, 0.7047], ["B", 0.0405, 0.6097, 0.8581], ["B", 0.4272, 0.2256, 0.6392], ["O", 0.4687, 0.4106, 0.4124], ["N", 0.9117, 0.7373, 0.6755], ["O", 0.7001, 0.0715, 0.9793], ["B", 0.7268, 0.2486, 0.4659], ["B", 0.5348, 0.9264, 0.5476], ["N", 0.863, 0.3183, 0.9237], ["N", 0.4736, 0.3264, 0.4736], ["N", 0.8308, 0.2201, 0.861], ["O", 0.7276, 0.3102, 0.7407], ["N", 0.156, 0.9839, 0.7409], ["N", 0.0518, 0.427, 0.5054], ["N", 0.1805, 0.501, 0.9709], ["O", 0.553, 0.5774, 0.561], ["B", 0.0965, 0.0155, 0.7036], ["B", 0.0055, 0.8344, 0.6815], ["N", 0.3021, 0.7814, 0.9116], ["B", 0.5403, 0.3436, 0.4375], ["B", 0.9609, 0.2469, 0.8534], ["B", 0.2654, 0.8138, 0.6822], ["N", 0.2715, 0.4549, 0.4758], ["B", 0.0947, 0.2568, 0.6075], ["N", 0.5644, 0.2201, 0.9528], ["B", 0.7244, 0.4416, 0.4955], ["B", 0.937, 0.2982, 0.7837], ["N", 0.3593, 0.1253, 0.6586], ["N", 0.0899, 0.6762, 0.8886], ["O", 0.5227, 0.0177, 0.443], ["N", 0.8184, 0.1612, 0.465], ["B", 0.1139, 0.6015, 0.967], ["B", 0.8156, 0.222, 0.7314], ["N", 0.0671, 0.2983, 0.9567], ["B", 0.5547, 0.2915, 0.5052], ["O", 0.598, 0.3365, 0.593], ["N", 0.9239, 0.9681, 0.4332], ["B", 0.4166, 0.6399, 0.8377], ["O", 0.8708, 0.0551, 0.8166], ["N", 0.7694, 0.8869, 0.7095], ["N", 0.6613, 0.5098, 0.7715], ["N", 0.3698, 0.8525, 0.9822], ["N", 0.6706, 0.0487, 0.8432], ["B", 0.5057, 0.2716, 0.5766], ["N", 0.6267, 0.0192, 0.9157], ["O", 0.9615, 0.843, 0.9152], ["N", 0.0057, 0.8315, 0.7736], ["N", 0.3854, 0.3736, 0.9797], ["B", 0.2035, 0.0753, 0.8157], ["N", 0.2599, 0.9941, 0.4787], ["N", 0.8895, 0.8901, 0.9814], ["O", 0.1433, 0.6426, 0.4054], ["N", 0.7475, 0.5022, 0.9556], ["B", 0.3487, 0.5429, 0.4885], ["B", 0.9081, 0.5315, 0.801], ["B", 0.0641, 0.365, 0.5396], ["B", 0.2739, 0.0268, 0.7536], ["O", 0.4995, 0.6276, 0.7092], ["O", 0.4626, 0.5711, 0.8072], ["N", 0.517, 0.7904, 0.5436], ["O", 0.6561, 0.3032, 0.8938], ["B", 0.1324, 0.4534, 0.4733], ["N", 0.2005, 0.9451, 0.957], ["B", 0.7886, 0.1119, 0.8411], ["B", 0.6112, 0.9033, 0.9326], ["B", 0.3689, 0.3757, 0.9376], ["N", 0.2894, 0.6816, 0.6895], ["N", 0.504, 0.2307, 0.5375], ["B", 0.582, 0.0543, 0.8755], ["B", 0.4915, 0.9589, 0.4769], ["N", 0.114, 0.9804, 0.5344], ["N", 0.5005, 0.6917, 0.8675], ["N", 0.2992, 0.6809, 0.8527], ["N", 0.046, 0.7004, 0.9636], ["B", 0.9473, 0.9238, 0.9444], ["B", 0.1618, 0.3845, 0.9487], ["B", 0.7309, 0.1303, 0.6703], ["B", 0.9552, 0.4574, 0.4766], ["N", 0.992, 0.5468, 0.831], ["B", 0.9287, 0.7437, 0.7775], ["N", 0.8838, 0.4934, 0.6625], ["N", 0.6736, 0.0785, 0.6422], ["B", 0.2288, 0.1245, 0.6475], ["B", 0.6988, 0.859, 0.7441], ["O", 0.1523, 0.0873, 0.6776], ["N", 0.1322, 0.8013, 0.6754], ["O", 0.6533, 0.5561, 0.8406], ["O", 0.2803, 0.264, 0.4406], ["B", 0.1296, 0.0334, 0.9362], ["B", 0.8966, 0.8461, 0.4573], ["B", 0.7865, 0.777, 0.6844], ["N", 0.044, 0.2468, 0.8856], ["N", 0.7984, 0.1216, 0.7045], ["B", 0.2152, 0.7149, 0.8838], ["O", 0.924, 0.2228, 0.7516], ["O", 0.5839, 0.7158, 0.6113], ["N", 0.0772, 0.3102, 0.571], ["N", 0.4308, 0.6179, 0.5038], ["N", 0.2352, 0.1501, 0.8494], ["B", 0.3146, 0.8794, 0.4639], ["N", 0.246, 0.863, 0.4288], ["N", 0.8742, 0.3807, 0.9944], ["O", 0.3008, 0.048, 0.7919]]}, "structure_after_r2scan": {"lattice_angstrom": [[10.88, 0.0, 0.0], [0.0, 10.88, 0.0], [0.0, 0.0, 34.537]], "sites_fractional": [["Si", 0.009, 0.0112, 0.3929], ["Si", 0.2277, 0.2076, 0.3989], ["Si", 0.0456, 0.5251, 0.3967], ["Si", 0.2262, 0.7574, 0.39], ["Si", 0.5474, 0.0348, 0.3971], ["Si", 0.6875, 0.211, 0.3888], ["Si", 0.5294, 0.5183, 0.3829], ["Si", 0.7386, 0.7169, 0.3997], ["Si", 0.1323, 0.3665, 0.3578], ["Si", 0.3809, 0.1178, 0.3583], ["Si", 0.1099, 0.878, 0.3495], ["Si", 0.3741, 0.6378, 0.3545], ["Si", 0.6261, 0.3664, 0.3453], ["Si", 0.8717, 0.1356, 0.3578], ["Si", 0.6349, 0.8729, 0.3588], ["Si", 0.884, 0.6119, 0.3569], ["Si", 0.9986, 0.2542, 0.3165], ["Si", 0.2511, 0.0007, 0.3156], ["Si", 0.9922, 0.7436, 0.3141], ["Si", 0.253, 0.4997, 0.3166], ["Si", 0.4896, 0.243, 0.3131], ["Si", 0.7537, 0.0009, 0.3171], ["Si", 0.505, 0.7569, 0.3162], ["Si", 0.7567, 0.5002, 0.3142], ["Si", 0.125, 0.125, 0.2756], ["Si", 0.375, 0.375, 0.2756], ["Si", 0.125, 0.625, 0.2756], ["Si", 0.375, 0.875, 0.2756], ["Si", 0.625, 0.125, 0.2756], ["Si", 0.875, 0.375, 0.2756], ["Si", 0.625, 0.625, 0.2756], ["Si", 0.875, 0.875, 0.2756], ["Si", 0.0, 0.0, 0.2363], ["Si", 0.25, 0.25, 0.2363], ["Si", 0.0, 0.5, 0.2363], ["Si", 0.25, 0.75, 0.2363], ["Si", 0.5, 0.0, 0.2363], ["Si", 0.75, 0.25, 0.2363], ["Si", 0.5, 0.5, 0.2363], ["Si", 0.75, 0.75, 0.2363], ["Si", 0.125, 0.375, 0.1969], ["Si", 0.375, 0.125, 0.1969], ["Si", 0.125, 0.875, 0.1969], ["Si", 0.375, 0.625, 0.1969], ["Si", 0.625, 0.375, 0.1969], ["Si", 0.875, 0.125, 0.1969], ["Si", 0.625, 0.875, 0.1969], ["Si", 0.875, 0.625, 0.1969], ["Si", 0.0, 0.25, 0.1575], ["Si", 0.25, 0.0, 0.1575], ["Si", 0.0, 0.75, 0.1575], ["Si", 0.25, 0.5, 0.1575], ["Si", 0.5, 0.25, 0.1575], ["Si", 0.75, 0.0, 0.1575], ["Si", 0.5, 0.75, 0.1575], ["Si", 0.75, 0.5, 0.1575], ["Si", 0.125, 0.125, 0.1181], ["Si", 0.375, 0.375, 0.1181], ["Si", 0.125, 0.625, 0.1181], ["Si", 0.375, 0.875, 0.1181], ["Si", 0.625, 0.125, 0.1181], ["Si", 0.875, 0.375, 0.1181], ["Si", 0.625, 0.625, 0.1181], ["Si", 0.875, 0.875, 0.1181], ["Si", 0.003, 0.0, 0.0798], ["Si", 0.2538, 0.2419, 0.0792], ["Si", 0.9998, 0.5051, 0.0799], ["Si", 0.256, 0.7425, 0.0776], ["Si", 0.4981, 0.0042, 0.078], ["Si", 0.7504, 0.2502, 0.0776], ["Si", 0.4984, 0.5012, 0.0784], ["Si", 0.743, 0.7541, 0.0811], ["Si", 0.1316, 0.3761, 0.0446], ["Si", 0.3729, 0.1221, 0.0346], ["Si", 0.1206, 0.8655, 0.042], ["Si", 0.3927, 0.6306, 0.0342], ["Si", 0.6167, 0.3746, 0.039], ["Si", 0.8902, 0.1316, 0.0395], ["Si", 0.6252, 0.8783, 0.0406], ["Si", 0.8696, 0.6361, 0.0429], ["Si", 0.9859, 0.2919, 0.0023], ["Si", 0.2612, 0.961, 0.002], ["Si", 0.9664, 0.7759, 0.0021], ["Si", 0.2773, 0.4739, 0.0058], ["Si", 0.4808, 0.2692, 0.9957], ["Si", 0.7758, 0.9881, 0.0062], ["Si", 0.4968, 0.7857, 0.9929], ["Si", 0.7604, 0.4974, 0.0065], ["N", 0.6185, 0.7391, 0.7479], ["N", 0.6298, 0.7031, 0.6779], ["B", 0.5212, 0.4006, 0.6328], ["O", 0.235, 0.3758, 0.9199], ["B", 0.7159, 0.4167, 0.764], ["N", 0.5869, 0.7955, 0.9524], ["B", 0.3173, 0.0285, 0.6827], ["O", 0.0222, 0.5817, 0.6734], ["B", 0.7998, 0.0022, 0.7007], ["B", 0.253, 0.1696, 0.5796], ["B", 0.3389, 0.3465, 0.4622], ["N", 0.8348, 0.4226, 0.7834], ["B", 0.8194, 0.4037, 0.9547], ["N", 0.6759, 0.3006, 0.5031], ["B", 0.9641, 0.7286, 0.9174], ["O", 0.1808, 0.1239, 0.9144], ["N", 0.6549, 0.2832, 0.4329], ["N", 0.3384, 0.0569, 0.7233], ["B", 0.7054, 0.4383, 0.6602], ["N", 0.837, 0.7415, 0.4341], ["B", 0.5437, 0.703, 0.5733], ["B", 0.3588, 0.7265, 0.8833], ["O", 0.6496, 0.5208, 0.4966], ["B", 0.0381, 0.9455, 0.7688], ["O", 0.6953, 0.3139, 0.6624], ["B", 0.9489, 0.111, 0.8069], ["N", 0.429, 0.835, 0.4764], ["B", 0.6224, 0.9957, 0.8065], ["O", 0.4361, 0.3301, 0.6579], ["B", 0.4132, 0.1222, 0.5323], ["B", 0.3894, 0.3749, 0.7008], ["B", 0.557, 0.6943, 0.7125], ["O", 0.4458, 0.3702, 0.911], ["N", 0.5926, 0.502, 0.6485], ["B", 0.6123, 0.0997, 0.9481], ["B", 0.2067, 0.0257, 0.5188], ["O", 0.8476, 0.6709, 0.9117], ["N", 0.1416, 0.0801, 0.4137], ["N", 0.9837, 0.3142, 0.637], ["B", 0.5505, 0.5437, 0.8027], ["B", 0.5898, 0.6362, 0.6436], ["O", 0.9923, 0.0518, 0.9427], ["O", 0.3274, 0.4805, 0.6978], ["B", 0.5434, 0.2966, 0.9192], ["B", 0.9734, 0.2814, 0.9211], ["B", 0.1339, 0.1761, 0.8813], ["B", 0.1996, 0.9878, 0.439], ["N", 0.0501, 0.0324, 0.8019], ["O", 0.8411, 0.4375, 0.4816], ["B", 0.8616, 0.0517, 0.4494], ["N", 0.1427, 0.1684, 0.6054], ["N", 0.2832, 0.1098, 0.543], ["B", 0.5662, 0.5713, 0.5194], ["N", 0.04, 0.4715, 0.4437], ["N", 0.4819, 0.0154, 0.517], ["B", 0.1077, 0.6709, 0.6757], ["B", 0.4547, 0.7565, 0.5084], ["N", 0.528, 0.9819, 0.587], ["B", 0.0268, 0.8975, 0.5111], ["B", 0.6876, 0.6418, 0.7648], ["B", 0.279, 0.8584, 0.9456], ["B", 0.8964, 0.6097, 0.6699], ["B", 0.3825, 0.1743, 0.7288], ["N", 0.9251, 0.9602, 0.6933], ["B", 0.7607, 0.2793, 0.894], ["N", 0.9613, 0.8207, 0.4899], ["O", 0.2898, 0.9092, 0.6739], ["B", 0.578, 0.0464, 0.6147], ["B", 0.3234, 0.1007, 0.858], ["N", 0.624, 0.9545, 0.7723], ["N", 0.628, 0.6146, 0.4018], ["N", 0.8137, 0.6513, 0.7802], ["B", 0.581, 0.6093, 0.8699], ["B", 0.751, 0.6023, 0.9234], ["N", 0.3532, 0.2396, 0.5979], ["B", 0.9154, 0.3991, 0.6503], ["N", 0.4285, 0.064, 0.869], ["N", 0.9689, 0.2454, 0.8133], ["O", 0.6481, 0.5982, 0.9019], ["N", 0.4058, 0.2896, 0.7293], ["B", 0.3376, 0.6068, 0.6967], ["B", 0.0091, 0.6184, 0.8559], ["B", 0.368, 0.2281, 0.6383], ["O", 0.4715, 0.4142, 0.413], ["N", 0.8591, 0.7387, 0.6752], ["O", 0.6893, 0.0683, 0.9769], ["B", 0.7156, 0.2332, 0.4676], ["B", 0.5057, 0.9334, 0.5512], ["N", 0.8471, 0.3245, 0.9224], ["N", 0.4681, 0.3276, 0.474], ["N", 0.8095, 0.211, 0.8626], ["O", 0.6919, 0.3157, 0.741], ["N", 0.1139, 0.9899, 0.7356], ["N", 0.0578, 0.4706, 0.5069], ["N", 0.1639, 0.5055, 0.9696], ["O", 0.5885, 0.5963, 0.5569], ["B", 0.0462, 0.0182, 0.6994], ["B", 0.9537, 0.8359, 0.6808], ["N", 0.2761, 0.7799, 0.9113], ["B", 0.5386, 0.3443, 0.4386], ["B", 0.9357, 0.246, 0.8531], ["B", 0.2132, 0.8126, 0.6776], ["N", 0.2738, 0.4627, 0.4741], ["B", 0.0614, 0.2765, 0.6058], ["N", 0.5443, 0.2139, 0.952], ["B", 0.7254, 0.4199, 0.4961], ["B", 0.9009, 0.306, 0.7833], ["N", 0.3045, 0.1275, 0.6556], ["N", 0.0602, 0.6817, 0.8871], ["O", 0.5149, 0.0199, 0.4442], ["N", 0.8022, 0.1411, 0.4646], ["B", 0.0924, 0.6024, 0.9643], ["B", 0.7792, 0.2257, 0.731], ["N", 0.0511, 0.3019, 0.9551], ["B", 0.5416, 0.2899, 0.507], ["O", 0.53, 0.3699, 0.5954], ["N", 0.9235, 0.9576, 0.4318], ["B", 0.3857, 0.6419, 0.8361], ["O", 0.8334, 0.0635, 0.8119], ["N", 0.7158, 0.8971, 0.7062], ["N", 0.6265, 0.5187, 0.7681], ["N", 0.3604, 0.8552, 0.9799], ["N", 0.6407, 0.0504, 0.8431], ["B", 0.4558, 0.2848, 0.5769], ["N", 0.5999, 0.0119, 0.9154], ["O", 0.958, 0.8607, 0.9153], ["N", 0.9633, 0.8425, 0.7699], ["N", 0.3681, 0.3726, 0.9781], ["B", 0.1687, 0.0783, 0.8111], ["N", 0.2499, 0.9909, 0.4776], ["N", 0.8789, 0.8932, 0.9814], ["O", 0.1413, 0.6393, 0.4031], ["N", 0.7522, 0.5175, 0.9565], ["B", 0.3605, 0.5413, 0.4884], ["B", 0.8715, 0.5408, 0.7994], ["B", 0.0659, 0.4139, 0.5424], ["B", 0.2346, 0.0282, 0.7483], ["O", 0.4387, 0.6578, 0.7127], ["O", 0.4272, 0.5813, 0.8037], ["N", 0.5019, 0.7962, 0.545], ["O", 0.6375, 0.2995, 0.8939], ["B", 0.1361, 0.4718, 0.4733], ["N", 0.1905, 0.953, 0.9563], ["B", 0.7594, 0.1118, 0.8403], ["B", 0.5955, 0.8945, 0.9317], ["B", 0.35, 0.374, 0.936], ["N", 0.2403, 0.6796, 0.6815], ["N", 0.4763, 0.239, 0.5393], ["B", 0.5523, 0.0441, 0.8752], ["B", 0.4795, 0.9639, 0.479], ["N", 0.0992, 0.9711, 0.5313], ["N", 0.4711, 0.6806, 0.8673], ["N", 0.2699, 0.6854, 0.852], ["N", 0.0188, 0.6975, 0.9607], ["B", 0.9393, 0.9349, 0.9457], ["B", 0.1455, 0.3878, 0.9475], ["B", 0.6884, 0.183, 0.6683], ["B", 0.9589, 0.4625, 0.4775], ["N", 0.9598, 0.5571, 0.8285], ["B", 0.8894, 0.7536, 0.7761], ["N", 0.8307, 0.4926, 0.6626], ["N", 0.6203, 0.1127, 0.6432], ["B", 0.1743, 0.1246, 0.643], ["B", 0.6525, 0.8712, 0.7424], ["O", 0.0924, 0.0877, 0.6706], ["N", 0.0793, 0.8003, 0.6738], ["O", 0.6133, 0.5419, 0.8375], ["O", 0.2757, 0.2667, 0.4403], ["B", 0.1181, 0.0442, 0.9372], ["B", 0.9084, 0.8296, 0.4533], ["B", 0.7361, 0.7808, 0.6848], ["N", 0.0239, 0.2468, 0.884], ["N", 0.7574, 0.1343, 0.7019], ["B", 0.1866, 0.7191, 0.8829], ["O", 0.8878, 0.2284, 0.7514], ["O", 0.5462, 0.706, 0.6128], ["N", 0.0742, 0.3564, 0.5736], ["N", 0.4451, 0.6162, 0.503], ["N", 0.205, 0.1372, 0.8473], ["B", 0.3098, 0.8776, 0.4634], ["N", 0.2427, 0.859, 0.4277], ["N", 0.8581, 0.3771, 0.994], ["O", 0.2632, 0.0499, 0.7866]]}, "definitions": "The barrier for holes is the channel's valence edge less the insulator's, and that for electrons is the insulator's conduction edge less the channel's. By our own rule, the glass's valence edge passes over one filled level for every 20 anions, which in oxides usually puts it 0.2 to 0.7 eV under the highest, and with nitrogen can put it further. Its conduction edge passes over up to as many empty levels that are spread over fewer than ten atoms.", "notes_on_the_results": {"why_null": "Most of this design's stacks have no gap, so charge can cross their interfaces and pin the line-up. The mean barriers are left null, as are those of each stack with no gap."}, "run_times": ["r²SCAN and HSE06 on the channel's crystal in our DFT code (8 atoms): 26 s on 16 vCPUs (Intel Xeon).", "melt, quench and vibrations of the glass with PET-MAD, 6 runs (150 atoms): 3,141 to 7,347 s each on 4 vCPUs (AMD EPYC).", "r²SCAN relaxation of the glass in our DFT code, 6 runs (150 atoms): 185 to 853 s each on 16 vCPUs (AMD EPYC, Intel Xeon).", "levels of the glass in our DFT code, once with HSE06 and twice with dielectric-dependent PBE0, 6 runs (150 atoms): 237 to 1,122 s each on 16 vCPUs (AMD EPYC, Intel Xeon).", "melt and quench of the insulator on the channel with PET-MAD, 10 runs (271 atoms): 651 to 1,936 s each on 16 vCPUs (AMD EPYC, Intel Xeon).", "r²SCAN relaxation of the stack in our DFT code, 10 runs (271 atoms): 201 to 418 s each on 16 vCPUs (Intel Xeon)."]}